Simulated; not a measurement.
{"film": "amorphous Na₂Si₂O₅", "guest": "V", "method": "Plane-wave PAW DFT in our DFT code, at Γ, in fixed periodic cells with one added atom of the guest. Many starts were proposed by a learned potential, and r²SCAN found every structure here, with a cutoff of 330 eV, coarse grids and a held total spin. Energies are single points at those structures, with a free spin and the program's search for lower electronic states, in r²SCAN, r²SCAN+rVV10 and PBEsol at 570 eV, and in HSE06 and DD-PBE0 at 510 eV. (The cutoffs are smooth, and the program's warnings quote their upper ends, 10% higher.) Another method may prefer another site, spin or path than r²SCAN's. DD-PBE0 is PBE0 with 1/ε∞ of exact exchange, here 0.44. A full shell with a wide gap was tested for a magnetic state only in r²SCAN. There is no spin–orbit coupling, and no thermal or zero-point term. A cell's highest filled and lowest empty Kohn–Sham levels are given where they lie at the guest, shifted for its images, which can put them outside the gap.", "cells": "The film is modelled by 6 periodic cells, with no surface, which were chosen from 8 for a low energy, a wide gap and few dangling bonds. First the learned potential PET-MAD-S 1.6 quenched them from the melt at a median rate of about 70 K/ps, with springs to keep hot anions from pairing. r²SCAN, in an earlier build of our DFT code, then aged each by keeping whichever of over 100 local disturbances lowered it, and r²SCAN+rVV10 relaxed it to zero stress. This record uses 2 of them.", "check_against_measurements": "We found no measured energy of solution or charge level to check these against. Ten ions' bonds in silica, two silicate glasses and As₂Se₃ were a mean of 3.7% from those in X-ray absorption, and mostly too long, which missed our mark of 3%. The measured ions have compensating charges nearby, which these lack, and six are in a glass of another composition.", "known_errors": "Cells scatter by a median 0.14 eV, and in 10 trials another seed's first search moved the stablest energy by a mean of 0.15 eV (each about 6% of a typical one), and at worst by 0.65 eV. In cells four times as large, 9 energies at charge +1 moved by a mean of 0.02 eV (about 1%), 16 at +2 by 0.10 eV (2%), and 10 at higher charges by 0.25 eV (5%), and at worst by 0.53 eV. About a tenth of charged sites have a potential that is centred away from the guest, and can be further off. VASP's r²SCAN, at the same structures, differed from 21 energies of solution by a mean of 0.04 eV (1.5%). A search twice as hard found a site over 0.1 eV lower for 16 of 81 charges, and ended that much higher for 3. Real films have rarer and deeper sites, and other defects, than a few small cells do, and their density may differ.", "film_alone": {"atoms_in_a_cell": {"Na": 24, "O": 60, "Si": 24}, "density_g_per_cm3": 2.49, "r²SCAN_permittivity_at_Γ_as_a_median_of_three_cells": {"static": 5.92, "optical": 2.27}, "gap_at_Γ_eV": {"r²SCAN": 4.28, "r²SCAN+rVV10": 4.16, "PBEsol": 3.69, "HSE06": 5.36, "DD-PBE0": 8.0}}, "definitions": "An energy of solution is that of moving one atom from its own crystal (bcc V, relaxed in each semilocal method on a dense mesh), or from the vacuum, to the lowest site found in a cell. Any electrons go to or from the middle of that method's gap. A real contact sets another Fermi level, and each eV higher adds the charge × 1 eV, so a negative energy needn't mean that the metal dissolves. A charge is the whole cell's, and needn't be the guest's oxidation state. Its images are corrected by Kumagai and Oba's scheme. Charges from 0 to +3 were tried. A learned potential relaxed over 100 starts in a cell, in its voids and its bonds, and at each charge r²SCAN relaxed the lowest few and some others. In cell 1 r²SCAN also started from low sites found there for Ta, Pt and Au. In cell 2 r²SCAN also started from low sites found there for Ga, Mn and Cr. The guest replaces no atom, so a slow reaction with the film could end lower. A charge has values only if r²SCAN leaves no loose electron, hole or spin in the film in at least half of the cells, though the film's own bonds may take up or give a pair of electrons. A level under 0 or over the gap lies in a band. Two of the film's atoms count as bonded up to 0.33 Å over their covalent radii's sum, unless both are Si, Ge, B or P and they share two or more N, O or C neighbours. A bond is listed as broken or made only if their distance also changes by over 0.5 Å, and a metal's contacts with metals, Si or Ge aren't listed.", "references'_moments_μB": {"the_free_atom": 5.0}, "doubts": ["The cells are too small for a higher charge, which may be stabler.", "Some of these results are doubtful; see the notes after them."], "notes_on_the_results": {"doubts": ["At charge +1 in cell 1, in PBEsol, an electron lies in the film, away from the guest.", "At charge +1 in cell 1, the state in PBEsol has a moment of about 3 μB, but the structure was found with 4.", "At charge +1 in cell 1, the program questions the state or energy in PBEsol (changed_orbitals).", "At charge +1 in cell 1, the charge may only just stay at the guest, as it didn't in the search's first look, which can have been at another site.", "At charge +1 in cell 2, in r²SCAN, r²SCAN+rVV10, PBEsol, HSE06 and DD-PBE0, an electron lies in the film, away from the guest.", "At charge +1 in cell 2, the program questions the state or energy in HSE06 and DD-PBE0 (gap_may_close)."]}, "run_times": ["the guest's starting places, by geometry alone, 2 runs: 10 to 13 s each on 4 vCPUs (AMD EPYC 9755).", "relaxations with a learned potential, and not DFT, 16 runs (109 atoms): 7 to 40 s each on one shared H100.", "relaxations at each charge, in r²SCAN at the searches' cutoff, in our DFT code, 2 runs (109 atoms): 201 to 230 s each on one H100.", "relaxations at each charge, in r²SCAN at the searches' cutoff, in our DFT code, 10 runs (109 atoms): 571 to 2,367 s each on 4 vCPUs (AMD EPYC 9755).", "relaxations of the film with the guest taken out, in r²SCAN at the searches' cutoff, in our DFT code, 8 runs (108 atoms): 166 to 550 s each on 4 vCPUs (AMD EPYC 9755).", "single points in r²SCAN, with the search for lower states, in our DFT code, 8 runs (108 atoms): 80 to 160 s each on 8 vCPUs (AMD EPYC 9755).", "single points in r²SCAN, then r²SCAN+rVV10, then PBEsol, with the search for lower states, in our DFT code, 10 runs (108 to 109 atoms): 43 to 632 s each on 8 vCPUs (AMD EPYC, AMD EPYC 9755).", "single points in HSE06, then DD-PBE0, with the search for lower states, in our DFT code, 2 runs (108 atoms): 13 to 14 s each on one H200.", "single points in HSE06, then DD-PBE0, with the search for lower states, in our DFT code, 8 runs (109 atoms): 33 to 50 s each on one H100.", "the free atom in r²SCAN, in our DFT code (1 atoms): 92 s on 8 vCPUs (AMD EPYC).", "the free atom in r²SCAN+rVV10, in our DFT code (1 atoms): 97 s on 8 vCPUs (AMD EPYC).", "the free atom in PBEsol, in our DFT code (1 atoms): 85 s on 8 vCPUs (AMD EPYC).", "the free atom in HSE06, in our DFT code (1 atoms): 114 s on 8 vCPUs (AMD EPYC).", "the free atom in DD-PBE0, in our DFT code (1 atoms): 561 s on 8 vCPUs (AMD EPYC 9755).", "the guest's own crystal, relaxed in r²SCAN, in our DFT code (1 atoms): 15 s on 8 vCPUs (AMD EPYC).", "the guest's own crystal, relaxed in r²SCAN+rVV10, in our DFT code (1 atoms): 14 s on 8 vCPUs (AMD EPYC).", "the guest's own crystal, relaxed in PBEsol, in our DFT code (1 atoms): 9 s on 8 vCPUs (AMD EPYC)."]}